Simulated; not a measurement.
{"formula": "IrAuZn2", "space_group": "P4/mmm", "property": "Bader charges", "method": {"name": "r²SCAN, with Bader's analysis of the density", "program": "our DFT code", "known_error": "In our tests on over 100 crystals, our DFT code's and VASP's mean charges of an element differed by 0.01 e in the median, and by about 0.3 e at most, in perchlorates, where our DFT code's match a calculation with all the electrons."}, "notes": ["A Bader charge is not an oxidation state: in a salt it's usually smaller, and in an alloy it also counts how the atoms share the space.", "Our own script averages the atoms' charges, and gives any maximum of the density on a bond between two like atoms of a non-metal or metalloid to those atoms.", "Electrons between the atoms, as in an electride, count as an atom's unless the density has a maximum there.", "The values leave out spin–orbit coupling."], "structure": {"cell": {"a": 3.143, "c": 5.858}, "sites": [["Ir", "1a", 0, 0, 0], ["Au", "1b", 0, 0, 0.5], ["Zn", "2h", 0.5, 0.5, 0.2332]], "relaxed_in": "r²SCAN", "starting_structure": "a calculated one from the Alexandria database"}, "values": {"mean_charges_e": {"Ir": -0.71, "Au": -0.55, "Zn": 0.63}, "mean_basin_volumes_Å3": {"Ir": 18.3, "Au": 19.1, "Zn": 10.2}}, "ground_state": {"method": "r²SCAN", "program": "our DFT code", "energy_above_hull_meV_per_atom": 3, "magnetic_order": "none"}, "notes_on_the_results": {"notes": ["The remaining notes are on the crystal's structure and ground state.", "The crystal's relaxation began in space group Pmmm with 4 atoms in the primitive cell, and ended within 0.03 Å of the higher symmetry of space group P4/mmm."]}, "run_times": {"this_property": ["Our DFT code, r²SCAN single point with Bader charges (4 atoms, 3,600 k-points): 25 s on 4 vCPUs (Intel Xeon)."]}}